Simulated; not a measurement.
{"formula": "SrAl2O4", "space_group": "P2_1", "property": "point defect", "of": {"defect": "Ti on Al's site", "site": ["Al", "2a", 0.2713, 0.6547, 0.2]}, "method": {"name": "r²SCAN supercell at one k-point, searched from several starting structures in PBEsol, relaxed in VASP, given its energies by single points in our DFT code, corrected for its size, and set against HSE06's band edges", "program": "VASP 6.6.1 for the supercells' structures, with our DFT code for their energies, our DFT code for the band edges and the permittivity, and pydefect 0.10.1 for the correction", "known_error": "Twenty donors' levels were 0.15 eV from measured ones on average, but the seven deeper than 0.1 eV were 0.4 off and the worst 1.4; formation energies were 0.5 eV off for Schottky and Frenkel pairs, nearly all in halides, and a like calculation of neutral oxygen vacancies was 0.8 eV off. All those tests but the oxygen vacancies' had VASP's energies for the supercells, and not our DFT code's. The cells weren't relaxed again in our DFT code, which would usually change the energies only slightly. A capture's relaxation and emission peak are more sensitive to that."}, "notes": ["Where Ti has a partly filled d or f shell, its levels are less sure, since r²SCAN misplaces such a shell.", "The remaining notes are on the crystal's structure and ground state.", "The gap in r²SCAN is typically 20 to 30% too narrow, by our tests."], "caution": "Some of these results are doubtful; see the notes after them.", "structure": {"cell": {"a": 5.164, "b": 8.808, "c": 8.445, "beta": 93.5}, "sites": [["Sr", "2a", 0.199, 0, 0.0303], ["Sr", "2a", 0.2516, 0.9929, 0.4898], ["Al", "2a", 0.2, 0.323, 0.32], ["Al", "2a", 0.2222, 0.3247, 0.7082], ["Al", "2a", 0.2713, 0.6547, 0.2], ["Al", "2a", 0.2883, 0.662, 0.8099], ["O", "2a", 0.0623, 0.1985, 0.8287], ["O", "2a", 0.0979, 0.8276, 0.7941], ["O", "2a", 0.1016, 0.5093, 0.7322], ["O", "2a", 0.1181, 0.275, 0.5131], ["O", "2a", 0.3439, 0.5027, 0.3282], ["O", "2a", 0.3541, 0.6064, 0.0082], ["O", "2a", 0.4083, 0.1769, 0.2687], ["O", "2a", 0.4369, 0.8218, 0.2639]], "relaxed_in": "r²SCAN", "starting_structure": "a measured one from the Crystallography Open Database"}, "values": {"host_band_gap_eV": 5.95, "stable_charges": [1, 0], "transition_levels": [{"charges": "+1/0", "above_valence_band_eV": 5.02, "below_conduction_band_eV": 0.93}], "formation_energy_with_fermi_level_at_valence_band_top_eV": {"+1": -3.58, "0": 1.44, "-1": 7.72}, "formation_energy_with_fermi_level_in_mid_gap_eV": -0.61, "growth_for_these_energies": {"favours_the_defect": "most", "chemical_potentials_from_elements_at_0_K_eV": {"Ti": -0.43, "Al": -0.62}, "in_equilibrium_with": ["solid Sr₂Al₆O₁₁ from the Materials Project", "solid Ti₃Al₂O from Alexandria", "solid SrTiO₃ from the Materials Project"]}, "unpaired_electrons": {"+1": 0, "0": 1}, "capture_of_a_carrier": {"charge_before": 0, "captures": "hole", "zero_phonon_line_eV": 5.02, "relaxation_energy_eV": null, "mean_phonon_energy_meV": null, "huang_rhys_factor": null, "classical_barrier_to_nonradiative_capture_eV": null, "emission_peak_if_radiative_eV": null, "emission_width_at_300_K_eV": null}}, "ground_state": {"method": "r²SCAN", "program": "our DFT code", "energy_above_hull_meV_per_atom": 0, "magnetic_order": "none"}, "notes_on_the_results": {"notes": ["Charges from +1 to −1 were calculated, in a supercell of 56 atoms whose images lie 9.6 Å apart. There, at one mean-value k-point, away from Γ, VASP relaxed eleven defect structures with PBEsol, and then, with r²SCAN, the best at each charge that the defect held. A relaxation stops, often at its first step in the second functional, once it is predicted to gain under 4 meV more in the first or 8 meV in the second, and that gain is counted. One that runs out of steps may have up to 50 meV left. The size correction (after Kumagai and Oba) uses a static permittivity of 7.1 to 10.6 by axis. Of three sites it is on the one that is lowest at a charge of +1, by 0.05 and 0.07 eV in PBEsol. Its other charges were started only there, and on another site its levels may differ. Of the four sites that Al has, only three were calculated.", "Aligned by the mean electrostatic potential, HSE06's valence-band top lies 0.81 eV below r²SCAN's, and its conduction-band bottom 0.21 eV above r²SCAN's, whose gap is 4.92 eV with the supercell's settings. Unless it is said below, a deep level stays put while those edges move, so its depth changes by that edge's shift.", "The formation energies and levels are from single points in our DFT code with r²SCAN, at the same k-point, on the structures that VASP relaxed: the perfect cell's and the defect's at charges of +1, 0 and −1. The elements' energies are our DFT code's too, as the chemical potentials are. The structures, the spins, the orbitals that decide which states count and the relaxation that follows a capture are VASP's. So are r²SCAN's own gap and band edges above, and the energy by which the perfect crystal traps a carrier, which therefore compares only roughly with the energies here.", "No negative state was found to be stable in the gap (though the crossing (0/−1) lies only 0.33 eV inside the conduction band).", "At a charge of +1, it has 4 O at 1.81 to 1.84 Å, where Al had 4 O at 1.76 Å. At a charge of 0, with one unpaired electron and 95% of the atoms' spin on one Ti, it has 4 O at 1.89 to 1.94 Å, where Al had 4 O at 1.76 Å.", "At a charge of 0 the defect can capture a hole from the valence-band top, which frees 5.02 eV. The energy that the atoms then give to phonons is too sensitive to the small forces that were left on the initial structure, so it isn't given, and nor is what follows from it. Any error in HSE06's gap passes into these energies. The hole is taken from its band's edge, though by this method it first traps itself in this crystal, by 1.03 eV, which would lower the zero-phonon line by as much.", "O₂ is taken as no richer than at 1000 K and 1 bar, and all else is at 0 K. With the Fermi level less than 3.58 eV above the valence-band top its energy is below zero, so it would form until it had pushed the Fermi level back.", "Only the nearest neighbours are listed, so longer bonds may be left out. HSE06 often makes so wide a gap too narrow, by a few tenths of an eV or, in the widest, by over 2 eV, so levels may lie further from one edge or both than is given, and one just inside the true gap may be missed. The edges' error also passes into the formation energies of charged states, and of those with a shallow or localised carrier."]}, "run_times": {"this_property": ["Our DFT code, r²SCAN single point, 5 runs: from 15 s (56 atoms, 1 k-point, charged cell) to 58 s (56 atoms, 1 k-point, spin-polarised) on 4 vCPUs, summing to 2.2 min.", "Our DFT code, HSE06 single point with band energies (28 atoms, 16 k-points, bands at 1 k-point): 72 s on 16 vCPUs (AMD EPYC).", "Our DFT code, r²SCAN single point with band energies (28 atoms, 54 k-points, bands at 4 k-points): 8 s on 16 vCPUs (AMD EPYC).", "Our DFT code, r²SCAN DFPT Γ-point phonons, permittivity and Born charges with their ground state (28 atoms, 24 k-points, further k-points of its own for the field's response): 69 s on 16 vCPUs (AMD EPYC).", "pydefect, finite-size charge corrections, 12 runs: 2 to 3 s each on 4 vCPUs (AMD EPYC), summing to 29 s.", "Its runs, timed or not, include those on the perfect crystal, and any on an element, but not those behind its hull of competing phases."]}}